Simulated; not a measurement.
{"formula": "Nd3Si2O8Cl", "space_group": "C2/c", "property": "Bader charges", "method": {"name": "r²SCAN, with Bader's analysis of the density", "program": "our DFT code", "known_error": "In our tests on ten compounds of lanthanides with 4f in the core, our DFT code's charge on the lanthanide was 0.03 to 0.08 e higher than VASP's, and no other element's differed by more."}, "notes": ["A Bader charge is not an oxidation state: in a salt it's usually smaller, and in an alloy it also counts how the atoms share the space.", "Our own script averages the atoms' charges, and gives any maximum of the density on a bond between two like atoms of a non-metal or metalloid to those atoms.", "The remaining notes are on the crystal's structure and ground state.", "Nd is calculated as trivalent, with its 4f electrons held in the core, so their moment and levels are left out. Its PAW file is pslibrary's, regenerated with an added f projector that was set by agreement with VASP.", "The gap in r²SCAN is usually too narrow, but the 4f levels that are left out, above all Pr's and Tb's, can really lie inside a wide gap, and make the real one narrower still."], "structure": {"cell": {"a": 14.138, "b": 6.423, "c": 8.778, "beta": 98.27}, "sites": [["Nd", "4e", 0, 0.0729, 0.25], ["Nd", "8f", 0.1861, 0.394, 0.672], ["Si", "8f", 0.1583, 0.0536, 0.0259], ["O", "8f", 0.0773, 0.1265, 0.5334], ["O", "8f", 0.1452, 0.2375, 0.1464], ["O", "8f", 0.1541, 0.1127, 0.8458], ["O", "8f", 0.238, 0.4416, 0.419], ["Cl", "4e", 0, 0.5234, 0.25]], "relaxed_in": "r²SCAN", "starting_structure": "a measured one from the Crystallography Open Database"}, "values": {"mean_charges_e": {"Nd": 2.29, "Si": 3.3, "O": -1.59, "Cl": -0.75}, "mean_basin_volumes_Å3": {"Nd": 16.3, "Si": 2.7, "O": 14.3, "Cl": 28.5}}, "ground_state": {"method": "r²SCAN", "program": "our DFT code", "energy_above_hull_meV_per_atom": 0, "magnetic_order_without_4f_moments": "none"}, "run_times": {"this_property": ["Our DFT code, r²SCAN single point with Bader charges (28 atoms, 120 k-points): 26 s on 16 vCPUs (AMD EPYC)."]}}